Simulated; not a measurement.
{"material": "amorphous SiO₂/largely crystalline HfO₂ with an oxide layer of 50% Dy and 50% P", "family": "dipole layers between amorphous silica and largely crystalline hafnia", "design": {"dopant": "Dy", "codopant": "P", "share": 50}, "added_cations_1e14_per_cm2": {"Dy": 3.63, "P": 3.63}, "method": "Learned potentials made this structure. NEP89 quenched the two films, and PET-MAD relaxed them, and then, with every mass set to 25 u, melted the middle of the stack at 5000 K, held it at 3200 K for 4.5 ps, cooled it to 1400 K in 9 ps and then to 100 K, and relaxed it. r²SCAN in our DFT code at 500 eV (PAW, Γ point, dipole correction) then relaxed it for up to 12 steps, towards 0.12 eV/Å. Atoms tagged 0 stayed where the potentials put them, and those tagged 2 moved as one body. The undoped stacks' and crystalline oxides' values were calculated beforehand in our DFT code, with the same PAW files. A threshold shift is the vacuum step of a blank, which is the same stack with a layer of HfO₂, less this stack's. The learned potential is poor for open 4f shells, so it melted Y in place of Dy, and only the DFT relaxation tells the two apart. There Dy is trivalent, with its 4f electrons held in the core, so their levels are left out of the gap. In trials with P alone, no chain of bonds joined the silica to the hafnia in 3 of 16 cells. The shift of such a cell is that of two separate faces with the oxide between them, and not of a bonded gate stack.", "check_against_measurements": "This method missed its check: for six elements, differences between mean shifts were 0.32 V off, where 0.25 was allowed and predicting no change gives 0.44. That supports a large change's direction, and not its size. The other quantities are unchecked. Measured with Dy alone, in other stacks: about −0.25 V from a 1 nm cap, of which an unknown share reached the interface (Van Elshocht et al., Journal of Vacuum Science and Technology B 27, 209, 2009). No measured shift was compared for P.", "limits": "There is no silicon channel, gate metal or fixed charge, and the layer was put at the interface by hand. The potentials have no explicit long-range electrostatics. PET-MAD's energies favour large dipoles more than r²SCAN's do, so it probably exaggerates differences between layers. The slab's free faces can set its gap. The melt's height is fixed by an assumed volume for each oxide, which the added thickness mostly repeats.", "note": "This is one small glass. Its step scatters from glass to glass by 0.6 to 1.2 V, depending on the layer, so only the mean of many is a prediction. A state's shares are as our DFT code divides it among the atoms, and another division would give other shares.", "caution": "Some of these results are doubtful; see the notes after them.", "zero_of_the_shifts": "The blank only adds HfO₂ to HfO₂, which should shift nothing, yet its vacuum step lies 0.26 ± 0.05 V from that of the stack with no layer, for an unknown cause. So the zero of these shifts is unsure by about that much, and those from the blank were mostly more negative than the measured ones. This layer's mean shift is negative from the blank and positive from the stack with no layer, so the calculation doesn't show which way it moves a threshold.", "threshold_shift_of_all_cells_V": {"mean": -0.204, "standard_error": 0.08, "cells": 128, "mean_from_the_stack_with_no_layer": 0.061}, "r2SCAN": {"vacuum_step_hafnia_less_silica_eV": -1.6, "slab_gap_eV": 3.905, "highest_filled_state_shares": {"O": 0.95, "Si": 0.01, "Hf": 0.01, "P": 0.02, "Dy": 0.01}, "lowest_empty_state_shares": {"O": 0.4, "Si": 0.0, "Hf": 0.6, "P": 0.0, "Dy": 0.0}, "threshold_shift_V": -0.222, "largest_force_left_eV_per_angstrom": 0.101, "dopants": {"Dy": {"effective_coordination_number": 5.9, "oxygen_bond_angstrom": 2.291, "share_of_its_oxygens_on_Si": 0.25, "share_of_its_oxygens_on_Hf": 0.62}, "P": {"effective_coordination_number": 3.92, "oxygen_bond_angstrom": 1.536, "share_of_its_oxygens_on_Si": 0.12, "share_of_its_oxygens_on_Hf": 0.56}}, "Si_O_Si_bridges": 44, "oxygens_on_one_Si": 8, "O_O_bonds": 0}, "structure_from_the_learned_potentials": {"cell_angstrom": [10.5, 10.5, 30.0], "elements": "O O Si O O O O O O Si Si Si Si O O Si O Si O O O Si Si O O Si O O Si O O O O Si O Si Si O O Si O O O O O O O O Si O O O Si O O O O Si Si Si Si O Si Si O O O O O Si O O Hf O O Hf O Hf Hf O O O Hf Hf O O Hf O Hf O Hf O O O Hf O Hf O O O O O Hf O O O O O O O O O O O O O O O O Hf O O Hf Hf O O O Hf O O Hf Hf O O O Hf O O Hf Hf O Hf Hf Hf P O Dy O Dy O O O O O P O O O Dy P O O Dy O O O P O", "tags": "110010010100100011101110111010101001111001101001011001010110000100111010212121212121211122222212111112212222111211112111111211222211222212212122111111111111111111111111", "positions_angstrom": [[0.403, 3.711, 13.028], [4.409, 8.288, 10.049], [0.344, 5.976, 6.352], [9.718, 9.804, 5.541], [2.844, 2.46, 9.198], [4.152, 6.838, 8.039], [7.251, 0.693, 5.425], [9.5, 4.566, 10.831], [0.529, 8.757, 7.659], [6.821, 10.096, 11.551], [0.458, 9.596, 9.031], [3.5, 6.407, 6.612], [5.365, 4.976, 11.683], [6.832, 5.11, 6.902], [0.654, 3.058, 8.084], [5.507, 4.121, 6.771], [6.843, 10.292, 9.929], [9.382, 8.563, 11.362], [7.843, 5.754, 9.199], [6.113, 8.684, 8.045], [0.606, 2.464, 10.624], [4.285, 3.142, 9.602], [8.296, 5.644, 10.737], [4.323, 5.068, 6.155], [0.297, 8.556, 12.161], [1.746, 9.242, 11.745], [2.602, 2.887, 14.824], [5.189, 3.599, 8.279], [1.238, 2.082, 9.189], [5.562, 2.706, 5.899], [6.954, 5.142, 11.468], [8.28, 10.356, 7.628], [6.57, 1.048, 12.242], [6.818, 10.139, 8.311], [4.544, 0.043, 5.509], [9.872, 2.668, 13.843], [6.616, 7.479, 15.956], [5.654, 9.06, 12.078], [9.633, 9.135, 9.851], [5.759, 1.071, 6.062], [3.595, 9.379, 7.659], [4.842, 6.464, 12.133], [4.792, 2.051, 10.753], [9.48, 6.137, 7.282], [1.842, 5.153, 15.661], [8.721, 3.647, 7.632], [3.735, 7.748, 5.65], [1.687, 9.31, 10.097], [0.486, 8.895, 6.025], [9.03, 2.416, 12.416], [8.786, 7.062, 11.295], [1.92, 6.02, 6.83], [4.563, 8.34, 8.463], [5.353, 3.666, 12.694], [1.916, 9.595, 5.58], [4.366, 4.547, 10.459], [0.292, 7.362, 5.456], [4.501, 8.0, 11.63], [5.324, 2.078, 12.31], [8.717, 0.44, 6.157], [3.476, 9.358, 6.031], [0.119, 4.393, 5.873], [10.071, 3.192, 6.868], [10.154, 3.317, 11.614], [9.642, 1.796, 6.155], [0.574, 0.648, 8.655], [1.974, 0.109, 12.505], [10.483, 1.374, 14.484], [9.8, 2.802, 17.301], [8.234, 5.179, 7.769], [8.254, 9.516, 12.033], [5.866, 0.78, 7.658], [6.648, 5.942, 23.048], [6.516, 6.053, 16.802], [4.9, 7.056, 22.757], [5.495, 4.178, 17.041], [6.647, 4.569, 24.52], [6.63, 6.821, 18.824], [1.401, 3.279, 24.148], [5.198, 7.859, 19.803], [3.15, 4.57, 24.519], [6.593, 0.061, 20.847], [8.4, 8.529, 24.144], [4.781, 4.342, 20.329], [1.402, 9.784, 22.562], [2.904, 8.584, 20.47], [1.471, 4.618, 20.482], [1.358, 6.108, 19.087], [3.148, 5.942, 23.046], [3.149, 9.819, 24.52], [10.15, 0.696, 23.044], [10.149, 4.572, 24.521], [3.15, 2.129, 24.575], [6.65, 7.379, 24.573], [1.391, 9.967, 20.302], [1.401, 4.533, 22.565], [9.956, 7.06, 19.346], [10.112, 5.756, 20.983], [1.28, 0.984, 18.925], [8.12, 2.591, 19.825], [6.54, 8.468, 17.365], [8.398, 4.534, 22.566], [8.4, 3.278, 24.148], [7.99, 7.959, 19.807], [10.15, 2.131, 24.572], [3.149, 7.378, 24.571], [4.9, 1.807, 22.758], [10.15, 7.382, 24.572], [8.111, 1.409, 16.127], [3.713, 7.628, 17.316], [4.406, 10.31, 18.488], [8.398, 9.783, 22.56], [8.981, 3.466, 14.994], [10.096, 0.601, 20.916], [6.625, 5.354, 20.731], [3.194, 0.556, 20.876], [8.399, 7.058, 22.757], [5.272, 3.076, 18.825], [8.48, 5.675, 18.881], [8.51, 4.358, 20.425], [10.315, 8.625, 20.511], [10.478, 3.432, 20.06], [9.834, 1.773, 19.048], [6.649, 0.693, 23.048], [8.767, 0.071, 18.618], [3.282, 5.772, 20.878], [10.149, 9.822, 24.514], [1.401, 8.529, 24.144], [4.899, 9.78, 22.563], [1.401, 1.81, 22.757], [8.448, 9.788, 20.427], [3.195, 7.141, 19.142], [4.9, 4.531, 22.563], [6.65, 2.129, 24.574], [6.65, 9.82, 24.519], [4.9, 8.526, 24.147], [3.048, 9.282, 15.272], [8.399, 1.81, 22.757], [3.149, 0.693, 23.049], [4.514, 9.381, 16.572], [1.399, 7.059, 22.756], [4.755, 9.729, 20.408], [10.148, 5.944, 23.049], [4.9, 3.278, 24.146], [8.568, 2.825, 16.369], [1.165, 7.58, 16.121], [8.432, 9.801, 16.434], [3.278, 3.564, 17.157], [1.972, 0.665, 14.573], [9.729, 8.089, 17.568], [4.241, 4.901, 15.448], [0.296, 9.957, 16.377], [7.494, 3.696, 17.003], [7.923, 8.015, 15.254], [0.626, 8.62, 17.041], [5.647, 2.646, 15.623], [5.224, 7.798, 15.212], [2.988, 8.22, 12.216], [3.051, 7.021, 15.2], [2.884, 4.068, 15.704], [4.826, 5.571, 18.705], [5.932, 0.076, 15.429], [3.343, 1.792, 18.565], [4.569, 1.4, 13.703], [3.852, 1.004, 16.155], [1.465, 8.746, 18.372], [5.065, 1.328, 15.215], [2.972, 3.33, 20.164]]}, "structure_after_r2SCAN": {"cell_angstrom": [10.5, 10.5, 30.0], "elements": "O O Si O O O O O O Si Si Si Si O O Si O Si O O O Si Si O O Si O O Si O O O O Si O Si Si O O Si O O O O O O O O Si O O O Si O O O O Si Si Si Si O Si Si O O O O O Si O O Hf O O Hf O Hf Hf O O O Hf Hf O O Hf O Hf O Hf O O O Hf O Hf O O O O O Hf O O O O O O O O O O O O O O O O Hf O O Hf Hf O O O Hf O O Hf Hf O O O Hf O O Hf Hf O Hf Hf Hf P O Dy O Dy O O O O O P O O O Dy P O O Dy O O O P O", "tags": "110010010100100011101110111010101001111001101001011001010110000100111010212121212121211122222212111112212222111211112111111211222211222212212122111111111111111111111111", "positions_angstrom": [[0.257, 3.96, 12.825], [4.383, 8.327, 10.048], [0.344, 5.976, 6.352], [9.718, 9.804, 5.541], [2.848, 2.45, 9.16], [4.152, 6.838, 8.039], [7.251, 0.693, 5.425], [9.494, 4.695, 10.547], [0.529, 8.757, 7.659], [6.837, 10.132, 11.541], [0.458, 9.596, 9.031], [3.5, 6.407, 6.612], [5.358, 5.012, 11.61], [6.832, 5.11, 6.902], [0.654, 3.058, 8.084], [5.507, 4.121, 6.771], [6.86, 10.307, 9.923], [9.379, 8.603, 11.366], [7.773, 5.904, 9.116], [6.113, 8.684, 8.045], [0.62, 2.534, 10.581], [4.269, 3.158, 9.564], [8.26, 5.747, 10.635], [4.323, 5.068, 6.155], [0.306, 8.564, 12.151], [1.736, 9.258, 11.693], [2.479, 3.075, 14.464], [5.189, 3.599, 8.279], [1.248, 2.08, 9.169], [5.562, 2.706, 5.899], [6.941, 5.198, 11.366], [8.28, 10.356, 7.628], [6.574, 1.085, 12.226], [6.818, 10.139, 8.311], [4.544, 0.043, 5.509], [9.704, 2.928, 13.606], [6.445, 7.686, 15.554], [5.677, 9.088, 12.052], [9.634, 9.159, 9.854], [5.759, 1.071, 6.062], [3.595, 9.379, 7.659], [4.82, 6.491, 12.079], [4.829, 2.058, 10.654], [9.48, 6.137, 7.282], [1.674, 5.344, 15.273], [8.721, 3.647, 7.632], [3.735, 7.748, 5.65], [1.696, 9.239, 10.053], [0.486, 8.895, 6.025], [8.921, 2.625, 12.162], [8.746, 7.12, 11.301], [1.92, 6.02, 6.83], [4.563, 8.34, 8.463], [5.401, 3.696, 12.597], [1.916, 9.595, 5.58], [4.322, 4.561, 10.425], [0.292, 7.362, 5.456], [4.512, 8.041, 11.622], [5.333, 2.12, 12.197], [8.717, 0.44, 6.157], [3.476, 9.358, 6.031], [0.119, 4.393, 5.873], [10.071, 3.192, 6.868], [10.104, 3.475, 11.4], [9.642, 1.796, 6.155], [0.574, 0.648, 8.655], [1.9, 0.198, 12.318], [10.313, 1.645, 14.264], [9.614, 3.059, 16.946], [8.234, 5.179, 7.769], [8.284, 9.594, 12.033], [5.866, 0.78, 7.658], [6.493, 6.153, 22.636], [6.345, 6.263, 16.397], [4.744, 7.266, 22.344], [5.306, 4.411, 16.676], [6.492, 4.78, 24.108], [6.483, 7.027, 18.425], [1.246, 3.489, 23.736], [5.042, 8.056, 19.408], [2.995, 4.78, 24.106], [6.438, 0.268, 20.448], [8.245, 8.739, 23.731], [4.622, 4.548, 19.939], [1.247, 9.994, 22.149], [2.743, 8.792, 20.065], [1.311, 4.834, 20.07], [1.206, 6.318, 18.676], [2.993, 6.153, 22.633], [2.994, 10.03, 24.108], [9.994, 0.906, 22.632], [9.994, 4.782, 24.108], [2.995, 2.339, 24.162], [6.495, 7.589, 24.16], [1.233, 10.172, 19.885], [1.246, 4.744, 22.152], [9.809, 7.279, 18.914], [9.957, 5.986, 20.569], [1.124, 1.196, 18.521], [7.97, 2.801, 19.453], [6.367, 8.656, 16.977], [8.243, 4.744, 22.153], [8.245, 3.489, 23.735], [7.839, 8.181, 19.382], [9.994, 2.341, 24.16], [2.994, 7.589, 24.158], [4.744, 2.018, 22.345], [9.994, 7.592, 24.159], [7.921, 1.665, 15.768], [3.529, 7.765, 16.916], [4.25, 10.496, 18.128], [8.243, 9.994, 22.148], [8.756, 3.753, 14.681], [9.938, 0.814, 20.505], [6.47, 5.577, 20.331], [3.042, 0.769, 20.462], [8.244, 7.268, 22.344], [5.106, 3.277, 18.461], [8.336, 5.895, 18.471], [8.358, 4.579, 20.016], [10.156, 8.838, 20.093], [10.321, 3.649, 19.66], [9.681, 1.988, 18.66], [6.494, 0.903, 22.635], [8.606, 0.29, 18.212], [3.12, 5.989, 20.482], [9.994, 10.032, 24.101], [1.246, 8.739, 23.732], [4.744, 9.991, 22.15], [1.246, 2.021, 22.345], [8.287, 9.999, 20.013], [3.046, 7.333, 18.753], [4.745, 4.742, 22.15], [6.495, 2.339, 24.161], [6.495, 10.03, 24.106], [4.745, 8.737, 23.734], [2.854, 9.48, 14.98], [8.244, 2.02, 22.344], [2.994, 0.903, 22.636], [4.327, 9.535, 16.254], [1.244, 7.269, 22.343], [4.602, 9.916, 20.018], [9.993, 6.154, 22.636], [4.745, 3.488, 23.734], [8.365, 3.078, 16.042], [0.981, 7.772, 15.708], [8.246, 10.038, 16.045], [3.1, 3.784, 16.794], [1.791, 0.874, 14.336], [9.553, 8.32, 17.146], [4.075, 5.102, 15.067], [0.138, 10.163, 15.952], [7.293, 3.924, 16.704], [7.744, 8.242, 14.858], [0.456, 8.825, 16.616], [5.463, 2.821, 15.337], [5.038, 8.005, 14.833], [2.995, 8.272, 12.246], [2.864, 7.23, 14.751], [2.723, 4.272, 15.334], [4.666, 5.771, 18.316], [5.786, 0.264, 15.229], [3.198, 1.992, 18.205], [4.424, 1.481, 13.474], [3.664, 1.189, 15.888], [1.29, 8.958, 17.951], [4.897, 1.489, 14.983], [2.809, 3.553, 19.774]]}, "notes_on_the_results": {"known_limit": "Where our DFT code holds a lanthanide's 4f shell in the core, it uses pslibrary's PAW files with an added f projector. That projector was set by agreement with VASP, so a repeat in VASP isn't wholly independent. "}, "run_times": ["melt and quench of 2 cells with the learned potential PET-MAD, 64 runs (168 atoms): 2,572 to 6,268 s each on 4 vCPUs (AMD EPYC, Intel Xeon).", "r²SCAN relaxation in our DFT code, 128 runs (168 atoms): 143 to 1,090 s each on 16 vCPUs (AMD EPYC, Intel Xeon).", "HSE06 single point in our DFT code, 4 runs (168 atoms): 658 to 1,428 s each on 16 vCPUs (AMD EPYC, Intel Xeon)."]}